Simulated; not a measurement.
{"formula": "CaCu3Al5", "space_group": "Cmcm", "property": "electric field gradients and quadrupole couplings", "method": {"name": "r²SCAN", "program": "dft", "known_error": "In our tests on 74 crystals, 83 quadrupole couplings of various elements lay typically 10% from the measured ones, and within 25% four times in five, though small ones can be far off."}, "notes": ["The gradients are for atoms at rest. Vzz is the tensor's principal value of largest size. A coupling is the size of eQVzz/h, for the isotope's tabulated quadrupole moment Q (Stone, IAEA, INDC(NDS)-0833, 2021). A site's number counts its element's sites in the structure's order."], "caution": "Some of these results are doubtful; see the notes after them.", "values": {"sites": {"Ca": {"Vzz_1e21_V_per_m2": -0.57, "asymmetry": 0.05, "isotope": "43Ca", "quadrupole_coupling_size_MHz": 0.558, "highest_NQR_line_MHz": 0.12}, "Cu1": {"Vzz_1e21_V_per_m2": -1.74, "asymmetry": 0.33, "Vzz_axis": "along c", "isotope": "63Cu", "quadrupole_coupling_size_MHz": 9.25, "highest_NQR_line_MHz": 4.71}, "Cu2": {"Vzz_1e21_V_per_m2": -1.24, "asymmetry": 0.89, "Vzz_axis": "at 74° to its shortest bond (to Al)", "isotope": "63Cu", "quadrupole_coupling_size_MHz": 6.58, "highest_NQR_line_MHz": 3.7}, "Al1": {"Vzz_1e21_V_per_m2": 3.56, "asymmetry": 0.05, "isotope": "27Al", "quadrupole_coupling_size_MHz": 12.6, "highest_NQR_line_MHz": 3.78}, "Al2": {"Vzz_1e21_V_per_m2": 1.67, "asymmetry": 0.79, "isotope": "27Al", "quadrupole_coupling_size_MHz": 5.91, "highest_NQR_line_MHz": 1.62}, "Al3": {"Vzz_1e21_V_per_m2": -1.66, "asymmetry": 0.13, "isotope": "27Al", "quadrupole_coupling_size_MHz": 5.9, "highest_NQR_line_MHz": 1.76}}}, "structure": {"cell": {"a": 3.932, "b": 12.456, "c": 12.622}, "sites": [["Ca", "4c", 0, 0.1549, 0.25], ["Cu", "4c", 0, 0.8671, 0.25], ["Cu", "8f", 0, 0.3908, 0.542], ["Al", "4a", 0, 0, 0], ["Al", "8f", 0, 0.2006, 0.5655], ["Al", "8f", 0, 0.4404, 0.149]], "relaxed_in": "r²SCAN", "starting_structure": "a calculated one from the Alexandria database"}, "ground_state": {"method": "r²SCAN", "program": "dft", "energy_above_hull_meV_per_atom": 75, "magnetic_order": "none"}, "notes_on_the_results": {"notes": ["At Cu2, a coarser mesh of k-points changes the gradient by 6%.", "By Löwdin's projections, Cu1's d orbitals hold 9.72 electrons, and dxy + dx²−y² − (dxz + dyz)/2 − dz² is +0.04, with z along the axis of Vzz; Cu2's d orbitals hold 9.70 electrons, and dxy + dx²−y² − (dxz + dyz)/2 − dz² is −0.01, with z along the axis of Vzz. These counts move charge from anions to cations, so they compare only between sites with like neighbours, and to about 0.03 electron. A positive imbalance makes Vzz more positive, but uneven p orbitals, which aren't counted, often outweigh it.", "At Ca, Al1, Al2 and Al3, a coarser mesh of k-points may change the gradient by up to a quarter, or by 0.04 × 10²¹ V/m² where it is small.", "Where the asymmetry is near 1, Vzz's sign and axis say little."]}, "run_times": {"this_property": ["r²SCAN single point with electric field gradients, 2 runs (18 atoms): 9 s (324 k-points) and 28 s (640 k-points) on 16 vCPUs.", "r²SCAN single point (18 atoms, 324 k-points): 15 s on 16 vCPUs (AMD EPYC).", "Together these used 14 vCPU-minutes."]}}